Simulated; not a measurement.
{"formula": "CaSiO3", "space_group": "P2_1/c", "property": "point defect", "of": {"defect": "La on Ca's site", "site": ["Ca", "4e", 0.2632, 0.1218, 0.602]}, "method": {"name": "r²SCAN supercell at one k-point, searched from several starting structures in PBEsol, corrected for its size, and set against HSE06's band edges", "program": "VASP 6.6.1, with our DFT code for the band edges and the permittivity, and pydefect 0.10.1 for the correction", "known_error": "Twenty donors' levels were 0.15 eV from measured ones on average, but the seven deeper than 0.1 eV were 0.4 off and the worst 1.4; formation energies were 0.5 eV off for Schottky and Frenkel pairs, nearly all in halides, and a like calculation of neutral oxygen vacancies was 0.8 eV off."}, "notes": ["The remaining notes are on the crystal's structure and ground state.", "The gap in r²SCAN is typically 20 to 30% too narrow, by our tests."], "caution": "Some of these results are doubtful; see the notes after them.", "values": {"host_band_gap_eV": 6.71, "stable_charges": [1, 0], "further_charges_may_be_stable": true, "transition_levels": [{"charges": "+1/0", "above_valence_band_eV": null, "below_conduction_band_eV": null}], "formation_energy_with_fermi_level_at_valence_band_top_eV": {"+1": -3.94, "0": null, "-1": 7.96}, "formation_energy_with_fermi_level_in_mid_gap_eV": -0.58, "growth_for_these_energies": {"favours_the_defect": "most", "chemical_potentials_from_elements_at_0_K_eV": {"La": -3.25, "Ca": -2.71}, "in_equilibrium_with": ["elemental Si", "solid La₂Si₂O₇ from the Materials Project", "solid CaLa₄Si₃O₁₃ from the Materials Project"]}, "unpaired_electrons": {"+1": 0, "0": 1}}, "structure": {"cell": {"a": 7.075, "b": 7.32, "c": 15.417, "beta": 95.51}, "sites": [["Ca", "4e", 0.0289, 0.1246, 0.2527], ["Ca", "4e", 0.2601, 0.6266, 0.5998], ["Ca", "4e", 0.2632, 0.1218, 0.602], ["Si", "4e", 0.2306, 0.1584, 0.9075], ["Si", "4e", 0.2306, 0.5924, 0.9076], ["Si", "4e", 0.4434, 0.6238, 0.3015], ["O", "4e", 0.0346, 0.6392, 0.8494], ["O", "4e", 0.0358, 0.1124, 0.8479], ["O", "4e", 0.2337, 0.1223, 0.0092], ["O", "4e", 0.2369, 0.6278, 0.0099], ["O", "4e", 0.2725, 0.1242, 0.39], ["O", "4e", 0.2997, 0.6238, 0.2144], ["O", "4e", 0.3299, 0.1253, 0.201], ["O", "4e", 0.4063, 0.6967, 0.8644], ["O", "4e", 0.4076, 0.0556, 0.8642]], "relaxed_in": "r²SCAN", "starting_structure": "a measured one from the Crystallography Open Database"}, "ground_state": {"method": "r²SCAN", "program": "our DFT code", "energy_above_hull_meV_per_atom": 0, "magnetic_order": "none"}, "notes_on_the_results": {"notes": ["Charges from +1 to −1 were calculated, in a supercell of 120 atoms whose images lie 10.2 Å apart. There, at one mean-value k-point, away from Γ, VASP relaxed 13 defect structures with PBEsol, and then, with r²SCAN, the best at each charge that the defect held. A relaxation stops, often at its first step in the second functional, once it is predicted to gain under 4 meV more in the first or 8 meV in the second, and that gain is counted. One that runs out of steps may have up to 50 meV left. The size correction (after Kumagai and Oba) uses a static permittivity of 6.8 to 7.3 by axis. Of three sites it is on the one that is lowest at a charge of +1, by 0.06 and 0.21 eV in PBEsol. Its other charges were started only there, and on another site its levels may differ.", "Aligned by the mean electrostatic potential, HSE06's valence-band top lies 0.81 eV below r²SCAN's, and its conduction-band bottom 0.30 eV above r²SCAN's, whose gap is 5.60 eV with the supercell's settings. Unless it is said below, a deep level stays put while those edges move, so its depth changes by that edge's shift.", "It isn't known whether the defect can turn negative.", "At a charge of +1, it has 7 O at 2.38 to 2.76 Å, where Ca had 6 O at 2.31 to 2.49 Å. At a charge of 0 the defect has the localised electron. 100% of its orbital is on one La. The La's 7 bonds to O, of 2.38 to 2.76 Å, lengthen by between 0.09 and 0.17 Å.", "At a charge of −1 it or the atoms near it can rearrange, but the best such structure that was found misses being stable by 0.10 eV where it comes nearest: it has 6 O at 2.25 to 2.71 Å, where Ca had 6 O at 2.31 to 2.49 Å, and lies 0.4 Å off the site, and 2 O atoms have moved 0.9 to 1.0 Å off their sites.", "The following capture's numbers are only for information, and aren't settled, since the energy of one of its two charges isn't. At a charge of 0 the defect can capture a hole from the valence-band top, which frees 5.09 eV. The atoms then move, by 2.4 amu^½ Å in mass-weighted distance, and give 1.21 eV to phonons, so the emission peaks at 3.88 eV. Of that relaxation, 0.36 eV is the correction for the cell's size, mostly for the ions' polarisation beyond it. The motion and its forces are only those within the cell. By the forces that set off that motion, the phonons' mean energy is 69 meV, and so the Huang–Rhys factor is 18. That makes the band 0.68 eV wide at half its height in the cold, and 0.73 eV at 300 K. The two states' parabolas cross 3.1 eV up, which is the classical barrier to capture without light. Any error in HSE06's gap passes into these energies.", "Where La has a partly filled d or f shell, its levels are less sure, since r²SCAN misplaces such a shell. At a charge of −1 the extra electrons spread widely from each of the search's usual starting structures that settled in PBEsol, whose conduction band lies too low. So four distorted starting structures were relaxed again at a k-point where that band lies 0.82 eV higher. The lowest structure that kept those electrons localised was relaxed in r²SCAN at the usual k-point, and kept them there too.", "At a charge of 0 the electron settles on La, whose empty 4f levels r²SCAN puts too low, so that charge's energy and levels aren't settled.", "These numbers aren't settled, and are only for information. With the Fermi level at the valence-band top, the formation energy came out at 1.15 eV at a charge of 0. A localised carrier's energy is from an orbital of the distorted cell without it, and moves with its band edge from r²SCAN to HSE06. Counted from the valence-band top, the runs put the level (+1/0) at 5.09 eV.", "O₂ is taken as no richer than at 1000 K and 1 bar, and all else is at 0 K. With the Fermi level less than 3.94 eV above the valence-band top its energy is below zero, so it would form until it had pushed the Fermi level back.", "Only the nearest neighbours are listed, so longer bonds may be left out. HSE06 often makes so wide a gap too narrow, by a few tenths of an eV or, in the widest, by over 2 eV, so levels may lie further from one edge or both than is given, and one just inside the true gap may be missed. The edges' error also passes into the formation energies of charged states, and of those with a shallow or localised carrier."]}, "run_times": {"this_property": ["Our DFT code, r²SCAN single point (60 atoms, 18 k-points): 12 s on 16 vCPUs (AMD EPYC).", "Our DFT code, HSE06 single point with band energies (60 atoms, 8 k-points, bands at 1 k-point): 2.9 min on 32 vCPUs (AMD EPYC).", "Our DFT code, r²SCAN single point with band energies (60 atoms, 24 k-points, bands at 4 k-points): 21 s on 16 vCPUs (AMD EPYC).", "Our DFT code, r²SCAN DFPT Γ-point phonons, permittivity and Born charges with their ground state (60 atoms, 18 k-points, further k-points of its own for the field's response): 5.3 min on 16 vCPUs (AMD EPYC).", "pydefect, finite-size charge corrections, 19 runs: 2 to 4 s each on 4 vCPUs, summing to 50 s.", "Its runs, timed or not, include those on the perfect crystal, and any on an element, but not those behind its hull of competing phases."]}}